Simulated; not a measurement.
{"formula": "Na4LiNi5O10", "space_group": "C2/m", "property": "refractive index and optical absorption", "method": {"name": "r²SCAN+U by independent particles, moved to HSE06's gap, without excitons, local fields, phonons or spin–orbit coupling", "program": "dft", "known_error": "We have no test on magnets, and in our tests on 54 other crystals with direct gaps over 1.2 eV, it missed the refractive index measured below the gap by 3% on average."}, "notes": ["HSE06 can hold up moments and open a false gap in a compound that is really a metal, as many with one d electron or a mixed valence are.", "The onsets share the error of HSE06's gap. In our tests on 44 magnetic insulators of 3d metals, HSE06 missed the measured gap, mostly an edge of absorption, by 0.7 eV on average, and was usually too wide.", "The remaining notes are on the crystal's structure and ground state.", "In our tests on oxides, the gap in r²SCAN with a U missed measured ones by 0.5 eV on average, and was about as often too wide as too narrow.", "r²SCAN+U can choose the wrong magnetic order, or give one to a crystal that really has none."], "caution": "Some of these results are doubtful; see the notes after them.", "structure": {"cell": {"a": 22.324, "b": 2.823, "c": 6.119, "beta": 95.9}, "sites": [["Na", "4i", 0.1994, 0, 0.5971], ["Na", "4i", 0.4013, 0, 0.2013], ["Li", "2a", 0, 0, 0], ["Ni", "2c", 0, 0, 0.5], ["Ni", "4i", 0.1994, 0, 0.0972], ["Ni", "4i", 0.4026, 0, 0.7056], ["O", "4i", 0.0959, 0, 0.5016], ["O", "4i", 0.098, 0, 0.0882], ["O", "4i", 0.297, 0, 0.1075], ["O", "4i", 0.3045, 0, 0.6987], ["O", "4i", 0.4973, 0, 0.7123]], "relaxed_in": "r²SCAN+U (U = 2.4 eV on Ni)", "starting_structure": "a calculated one from the Alexandria database"}, "values": {"refractive_index_at_long_wavelengths": 2.26, "electronic_permittivity": 5.09, "refractive_index_at_589_nm": 2.46, "refractive_index_at_589_nm_by_polarisation": {"at 26° from a": 2.12, "at 20° from c": 2.49, "along b": 2.74}, "birefringence_at_long_wavelengths": 0.527, "birefringence_at_589_nm": 0.616, "abbe_number": null, "onset_of_direct_absorption_at_1_per_μm_eV": 2.42, "onset_above_band_gap_eV": 0.36, "onset_of_direct_absorption_at_10_per_μm_eV": 2.68, "direct_absorption_at_589_nm_per_μm": 0, "efficiency_of_an_ideal_solar_cell_0.5_μm_thick_by_direct_absorption_percent": 12.2}, "ground_state": {"method": "r²SCAN+U", "program": "dft", "energy_above_hull_meV_per_atom": 13, "magnetic_order": "antiferromagnetic"}, "notes_on_the_results": {"notes": ["Every transition is moved up by 1.53 eV, which makes the least direct gap 2.31 eV, as in HSE06. The band gap in HSE06 is 2.06 eV, and without phonons nothing is absorbed between the two. The calculated cell, of 40 atoms, is nearly 10 copies of a smaller one, whose bands it folds together, so the least direct gap here may be an indirect gap of that smaller cell.", "The transition across r²SCAN+U's least direct gap is forbidden or nearly so: its Kane energy 2|p|²/m is under 0.01 eV. No transition at that point up to 3.0 eV higher has a mean Kane energy of 1 eV.", "Some polarisation reaches 1 per μm at 2.34 eV, and at 2.48 eV all of them do, a spread of 0.14 eV. The first polarisation lies at 33° from a and the last nearly perpendicular to the ab plane, 53° apart. In between, the strongest absorption falls back to 1.5 per μm, at 2.46 eV.", "Up to 9 eV, the mean ε₂, smoothed by 0.1 eV, has peaks of 2.2 at 2.8 eV, 7.5 at 4.2 eV, 6.0 at 5.6 eV and 2.0 at 8.5 eV.", "The mean index rises by 0.3380 from 656 to 486 nm, for an Abbe number of 4.3, which doesn't count, since the crystal absorbs at or near those wavelengths.", "Sunlight (AM1.5G) offers 13.3 mA/cm² above the band gap of 2.06 eV, of which a film 500 nm thick on a mirror, with no reflection at its front, absorbs 7.6 by direct transitions. With only the radiative loss of a perfect absorber with that gap, a film's efficiency would be 12.2%. That is as uncertain as the absorption near the edge.", "The shift exceeds the gap that it corrects, so the strength of the absorption near the edge is uncertain. Where that absorption is strong, the index is uncertain too, even at long wavelengths. In a magnet one shift for all transitions is crude, and those within an ion's own shell, which colour many such crystals, are missing."]}, "run_times": {"this_property": ["HSE06 single point with band energies (40 atoms, 24 k-points, bands at 8 k-points, spin-polarised): 2.0 min on 32 vCPUs (Intel Xeon).", "r²SCAN+U single point with independent-particle optics (40 atoms, 120 k-points, 334 bands, k·p interpolation between the k-points, spin-polarised): 5.0 min on 16 vCPUs (Intel Xeon).", "r²SCAN+U single point with independent-particle optics (40 atoms, 120 k-points, 1 k-point for the optics, 98 empty bands, spin-polarised): 66 s on 16 vCPUs (AMD EPYC).", "Together these used 2.7 vCPU-hours."]}}